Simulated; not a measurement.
{"formula": "Si2ON2", "space_group": "Cmc2_1", "property": "a dopant's or impurity's charge states, levels and formation energy", "of": {"defect": "Ag on Si's site"}, "series": ["Guests on Si's site in Si2ON2 (Cmc2_1)", "Ag on Si's site in different crystals"], "results": {"r²SCAN": {"method": {"name": "r²SCAN supercell at one k-point, searched from several starting structures in PBEsol, corrected for its size, and set against HSE06's band edges, with the energies of the states that are stable or nearly so from a larger supercell of 160 atoms", "program": "VASP 6.6.1 for the supercells and the alignment of the band edges, and our DFT code for the host's permittivities, gap in HSE06 and competing phases, with our own scripts for the search, the relaxations and the size correction", "known_error": "As it's run here, against 33 measured levels of 4d and 5d metals on a site (21 in Si or Ge), this method was 0.18 eV off on average, or 14% of the gap (35% at worst), and mostly too high, where guessing mid-gap is 26% off. Any that it didn't find in the gap (5) count as at its edge. That passed our mark. The tests of the method as it's run here weren't blind: the calculation, and our rules for which values count, were refined after results on those cases had been seen, though nothing was fitted to them. Formation energies were checked only for 8 interstitial 3d metals in Si, and were 0.43 eV (16%) from measured ones on average, and mostly too low.", "formation_energies": "They are VASP's, all lowered by 0.09 eV, which is our DFT code's difference from it on single points at a charge of −2, each with its own elements. That is because VASP's PAW files here are lighter."}, "values": {"host_band_gap_in_HSE06_eV": 6.62, "stable_charges": [1, 0, -1, -2, -3], "transition_levels": [{"charges": "+1/0", "above_valence_band_eV": 0.58, "below_conduction_band_eV": 6.04}, {"charges": "0/-1", "above_valence_band_eV": 1.77, "below_conduction_band_eV": 4.85}, {"charges": "-1/-2", "above_valence_band_eV": 3.04, "below_conduction_band_eV": 3.57}, {"charges": "-2/-3", "above_valence_band_eV": 4.55, "below_conduction_band_eV": 2.07}], "formation_energy_with_fermi_level_at_valence_band_top_eV": {"+1": 8.63, "0": 9.2, "-1": 10.97, "-2": 14.01, "-3": 18.57, "-4": 25.29, "-5": 31.95}, "formation_energy_with_fermi_level_in_mid_gap_eV": 7.4, "growth_for_these_energies": {"favours_the_defect": "most", "chemical_potentials_from_elements_at_0_K_eV": {"Ag": 0.0, "Si": -1.69}, "in_equilibrium_with": ["elemental Ag", "N₂ gas at 1000 K and 1 bar", "solid SiO₂ from the Materials Project"]}, "unpaired_electrons": {"+1": 2, "0": 1, "-1": 0, "-2": 1, "-3": 0}, "capture_of_a_carrier": {"charge_before": -1, "captures": "electron", "zero_phonon_line_eV": 3.57, "relaxation_energy_eV": 0.61, "mean_phonon_energy_meV": 101, "huang_rhys_factor": 6.0, "classical_barrier_to_nonradiative_capture_eV": 3.63, "emission_peak_if_radiative_eV": 2.97, "emission_width_at_300_K_eV": 0.59}}, "bader_charges": {"method": "Bader's partition of r²SCAN's density in our DFT code, on VASP's structures and spins, in units of e. They are usually much smaller than formal charges.", "by_the_cell's_charge": {"+1": {"guest": 1.1, "atom_that_it_replaces": 3.26, "nearest_neighbours": [{"element": "O", "count": 1, "mean_charge": -1.26, "in_the_perfect_crystal": -1.7}, {"element": "N", "count": 3, "mean_charge": -1.77, "in_the_perfect_crystal": -2.41}]}, "0": {"guest": 1.07, "atom_that_it_replaces": 3.26, "nearest_neighbours": [{"element": "O", "count": 1, "mean_charge": -1.32, "in_the_perfect_crystal": -1.7}, {"element": "N", "count": 3, "mean_charge": -1.89, "in_the_perfect_crystal": -2.41}]}, "−1": {"guest": 1.01, "atom_that_it_replaces": 3.26, "nearest_neighbours": [{"element": "O", "count": 1, "mean_charge": -1.36, "in_the_perfect_crystal": -1.7}, {"element": "N", "count": 3, "mean_charge": -2.06, "in_the_perfect_crystal": -2.41}]}, "−2": {"guest": 0.83, "atom_that_it_replaces": 3.26, "nearest_neighbours": [{"element": "O", "count": 1, "mean_charge": -1.46, "in_the_perfect_crystal": -1.7}, {"element": "N", "count": 3, "mean_charge": -2.19, "in_the_perfect_crystal": -2.41}]}, "−3": {"guest": 0.52, "atom_that_it_replaces": 3.26, "nearest_neighbours": [{"element": "O", "count": 1, "mean_charge": -1.5, "in_the_perfect_crystal": -1.7}, {"element": "N", "count": 3, "mean_charge": -2.29, "in_the_perfect_crystal": -2.41}]}}}, "second_code": {"method": "Our DFT code repeated the stable states in r²SCAN as single points on VASP's structures and spins, with its own PAW files and its own energies of the elements. It then searched each for a lower electronic state, with the spin free and the atoms held. The structures, the band edges, any change in a larger supercell and any hydrogen-like estimate are taken from the first calculation, so those aren't checked.", "levels_above_valence_band": {"(+1/0)": {"VASP_eV": 0.58, "dft_eV": 0.58, "difference_as_percent_of_the_gap": 0.1}, "(0/−1)": {"VASP_eV": 1.77, "dft_eV": 1.75, "difference_as_percent_of_the_gap": -0.3}, "(−1/−2)": {"VASP_eV": 3.04, "dft_eV": 3.01, "difference_as_percent_of_the_gap": -0.5}, "(−2/−3)": {"VASP_eV": 4.55, "dft_eV": 4.54, "difference_as_percent_of_the_gap": -0.2}}, "formation_energy_from_the_elements_in_mid_gap": {"VASP_eV": 9.18, "dft_eV": 9.09, "difference_as_percent": -0.9}, "search_by_charge": {"+1": "It found no state more than 0.05 eV lower.", "0": "It found no state more than 0.05 eV lower.", "−1": "It found no state more than 0.05 eV lower.", "−2": "It found no state more than 0.05 eV lower.", "−3": "It found no state more than 0.05 eV lower."}}, "g0w0": {"method": "Our DFT code ran G₀W₀ from r²SCAN, without spin–orbit coupling, on the host's own cell, with a k-mesh of 3×3×3, and on the defect's closed shells, with the supercell's 80 sites and one k-point. A closed shell's quasiparticle gives the level with the atoms held, and our own code corrects that for the cell's size, taking its charge as a point. VASP's energy of the relaxation that follows is added where an electron leaves, and subtracted where one arrives. A level that takes several electrons at once is the mean of its steps. These levels weren't converged in the cell's size or checked against measurements, and a d or f level can depend strongly on the functional from which G₀W₀ starts.", "host's_gap_eV": 7.62, "levels": {"(0/−1)": {"r²SCAN's_level_as_percent_of_HSE06's_gap": 27, "doubt": "Our DFT code warned of this quasiparticle, or it mixes several of r²SCAN's orbitals.", "G₀W₀'s_level_above_its_valence_band_eV": 2.35, "as_percent_of_its_gap": 31, "steps": [{"from_charge": -1, "to_charge": 0, "G₀W₀'s_level_with_the_atoms_held_eV": 1.87, "r²SCAN's_relaxation_energy_eV": 0.52, "change_in_a_larger_supercell_eV": -0.04}]}, "(−1/−2)": {"r²SCAN's_level_as_percent_of_HSE06's_gap": 46, "G₀W₀'s_level_above_its_valence_band_eV": 3.27, "as_percent_of_its_gap": 43, "steps": [{"from_charge": -1, "to_charge": -2, "G₀W₀'s_level_with_the_atoms_held_eV": 4.01, "r²SCAN's_relaxation_energy_eV": 0.61, "change_in_a_larger_supercell_eV": -0.14}]}, "(−2/−3)": {"r²SCAN's_level_as_percent_of_HSE06's_gap": 69, "G₀W₀'s_level_above_its_valence_band_eV": 4.93, "as_percent_of_its_gap": 65, "steps": [{"from_charge": -3, "to_charge": -2, "G₀W₀'s_level_with_the_atoms_held_eV": 4.18, "r²SCAN's_relaxation_energy_eV": 0.9, "change_in_a_larger_supercell_eV": -0.15}]}}}}, "HSE06": {"method": {"name": "HSE06 supercell at one k-point, with the atoms relaxed from where r²SCAN left them after a search in PBEsol, and also from where the other hybrid did, and corrected for its size, with r²SCAN's changes of energy in a larger supercell of 160 atoms", "program": "Our DFT code, after the semilocal runs in VASP 6.6.1, with our own scripts for the search, the relaxations and the size correction", "known_error": "As it's run here, against 33 measured levels of 4d and 5d metals on a site (21 in Si or Ge), this method was 0.12 eV off on average, or 10% of the gap (32% at worst), and mostly too high, where guessing mid-gap is 26% off. Any that it didn't find in the gap (6) count as at its edge. That passed our mark. The tests of the method as it's run here weren't blind: the calculation, and our rules for which values count, were refined after results on those cases had been seen, though nothing was fitted to them."}, "values": {"host_band_gap_eV": 6.6, "stable_charges": [1, 0, -1, -2, -3, -5], "further_charges_may_be_stable": true, "transition_levels": [{"charges": "+1/0", "above_valence_band_eV": 0.4, "below_conduction_band_eV": 6.2}, {"charges": "0/-1", "above_valence_band_eV": 1.46, "below_conduction_band_eV": 5.14}, {"charges": "-1/-2", "above_valence_band_eV": 2.71, "below_conduction_band_eV": 3.89}, {"charges": "-2/-3", "above_valence_band_eV": 4.41, "below_conduction_band_eV": 2.19}, {"charges": "-3/-5", "above_valence_band_eV": 6.59, "below_conduction_band_eV": 0.01}], "capture_of_a_carrier": {"charge_before": -1, "captures": "electron", "zero_phonon_line_eV": 3.89, "relaxation_energy_eV": 0.67, "mean_phonon_energy_meV": 106, "huang_rhys_factor": 6.3, "classical_barrier_to_nonradiative_capture_eV": 3.87, "emission_peak_if_radiative_eV": 3.22, "emission_width_at_300_K_eV": 0.64}}}, "DD-RSH-CAM": {"method": {"name": "DD-RSH-CAM supercell at one k-point, with the atoms relaxed from where r²SCAN left them after a search in PBEsol, and also from where the other hybrid did, and corrected for its size, with r²SCAN's changes of energy in a larger supercell of 160 atoms", "program": "Our DFT code, after the semilocal runs in VASP 6.6.1, with our own scripts for the search, the relaxations and the size correction", "known_error": "As it's run here, against 31 measured levels of 4d and 5d metals on a site (21 in Si or Ge), this method was 0.17 eV off on average, or 13% of the gap (32% at worst), and mostly too high, where guessing mid-gap is 25% off. Any that it didn't find in the gap (6) count as at its edge. That passed our mark. It gave no value for 2 more. The tests of the method as it's run here weren't blind: the calculation, and our rules for which values count, were refined after results on those cases had been seen, though nothing was fitted to them."}, "values": {"host_band_gap_eV": 8.13, "stable_charges": [1, 0, -1, -2, -3, -5], "transition_levels": [{"charges": "+1/0", "above_valence_band_eV": 1.67, "below_conduction_band_eV": 6.46}, {"charges": "0/-1", "above_valence_band_eV": 2.34, "below_conduction_band_eV": 5.78}, {"charges": "-1/-2", "above_valence_band_eV": 3.48, "below_conduction_band_eV": 4.65}, {"charges": "-2/-3", "above_valence_band_eV": 5.46, "below_conduction_band_eV": 2.67}, {"charges": "-3/-5", "above_valence_band_eV": 7.67, "below_conduction_band_eV": 0.46}], "capture_of_a_carrier": {"charge_before": -1, "captures": "electron", "zero_phonon_line_eV": 4.65, "relaxation_energy_eV": 0.75, "mean_phonon_energy_meV": 106, "huang_rhys_factor": 7.1, "classical_barrier_to_nonradiative_capture_eV": 5.07, "emission_peak_if_radiative_eV": 3.9, "emission_width_at_300_K_eV": 0.67}}}}, "agreement": "The functionals r²SCAN, HSE06 and DD-RSH-CAM agree that this defect can turn positive (a donor level) or negative (an acceptor level), but not on its charges: in r²SCAN it is stable at a charge of +1, 0, −1, −2 and −3; in HSE06 and DD-RSH-CAM at +1, 0, −1, −2, −3 and −5. A level counts here however deep it is, and needn't dope the crystal. Further charges may be stable in HSE06. Of the levels that can be compared, (+1/0) differs most: r²SCAN, HSE06 and DD-RSH-CAM put it 9%, 6% and 21% of the way up their gaps, and differ by 15% of the gap. These results aren't independent: the hybrids start from r²SCAN's structures and spins, or from each other's, and try no other charge, and r²SCAN takes HSE06's band edges. At a charge of +1 their spins differ, with a net moment of 2 μB in r²SCAN, 2 μB in HSE06 and 0 μB in DD-RSH-CAM. At a charge of −1 their spins differ, with a net moment of 0 μB in r²SCAN, 0 μB in HSE06 and 2 μB in DD-RSH-CAM.", "formation_energy_from_the_elements_in_mid_gap": {"about": "The guest comes from its element at 0 K, and any atom that it replaces returns to its own, so no compound limits their chemical potentials. The Fermi level is in the middle of HSE06's gap, and each method has its own lowest charge there. The elements have r²SCAN's structures and magnetic orders in each method, but for weak moments and moves worth under 0.05 eV, and any change that r²SCAN found in a larger supercell is added in each. Unless it's noted otherwise, the r²SCAN and rev-vdW-DF2 values are VASP's, shifted by our DFT code's difference from it on single points in r²SCAN. The HSE06 value comes from the same code and supercells as its levels, with no dispersion forces. The rev-vdW-DF2 value comes from single points in VASP on r²SCAN's structures and spins, at each charge within 0.5 eV of the lowest in r²SCAN. HSE06's and rev-vdW-DF2's formation energies haven't been checked against measurements.", "r²SCAN": {"program": "VASP, shifted towards our DFT code", "charge": -2, "energy_eV": 9.09}, "HSE06": {"program": "our DFT code", "charge": -2, "energy_eV": 9.25, "by_charge_with_fermi_level_at_valence_band_top_eV": {"+1": 11.28, "0": 11.68, "−1": 13.14, "−2": 15.85, "−3": 20.25, "−5": 33.43}}, "rev-vdW-DF2": {"program": "VASP, shifted towards our DFT code", "charge": -2, "energy_eV": 8.44}, "agreement": {"on_the_sign": "they agree", "spread_eV": 0.81, "spread_as_percent_of_the_mean_size": 9}}, "explaining_quantities": {"about": "These are for the first supercell, and the charges that came out stable, except those whose energy is only an estimate. Each functional relaxes from the last one's structure, and stops once it's predicted to gain under 8 meV more (16 in r²SCAN, after its first step), so distances may be a few hundredths of an Å off its own minimum, or still the last one's. One k-point can split bonds that should be equal, by as much as 6% for a soft centre in a narrow gap, and so a splitting of that size doesn't show a real distortion. A guest's move off its site may be false too. Orbitals are Kohn–Sham ones at the supercell's one k-point, which misses the band edges, and count from that functional's own valence-band top with no correction for the cell's charge, so they aren't transition levels. The nearest atoms needn't all be bonded.", "host_band_edges_on_r²SCAN's_structure_with_the_mean_potentials_aligned": {"r²SCAN": {"valence_band_top_eV": 0.0, "conduction_band_bottom_eV": 5.63}, "HSE06": {"valence_band_top_eV": -0.72, "conduction_band_bottom_eV": 5.9}}, "host_static_permittivity_in_r²SCAN_principal_values": [5.4, 6.1, 6.5], "r²SCAN": {"moments_and_shares": "within VASP's atomic spheres", "nearest_atoms_of_the_replaced_atom_Å": {"O": [1.62], "N": [1.72, 1.72, 1.73]}, "by_charge": {"+1": {"nearest_atoms_Å": {"O": [1.95], "N": [1.96, 2.1, 2.13]}, "guest_off_its_site_Å": 0.43, "largest_move_of_a_host_atom_Å": 0.72, "the_cell's_moment_μB": 2, "moment_on_the_guest_μB": 0.26, "highest_filled_orbital": {"eV": -0.09, "percent_on_the_guest": 4}, "lowest_empty_orbital": {"eV": 0.07, "percent_on_the_guest": 17}}, "0": {"nearest_atoms_Å": {"O": [1.96], "N": [1.96, 2.13, 2.14]}, "guest_off_its_site_Å": 0.48, "largest_move_of_a_host_atom_Å": 0.77, "the_cell's_moment_μB": 1, "moment_on_the_guest_μB": 0.15, "highest_filled_orbital": {"eV": 0.08, "percent_on_the_guest": 16}, "lowest_empty_orbital": {"eV": 0.88, "percent_on_the_guest": 27}}, "-1": {"nearest_atoms_Å": {"N": [1.95, 2.19, 2.19], "O": [1.96]}, "guest_off_its_site_Å": 0.51, "largest_move_of_a_host_atom_Å": 0.8, "the_cell's_moment_μB": 0, "highest_filled_orbital": {"eV": 0.85, "percent_on_the_guest": 29}, "lowest_empty_orbital": {"eV": 1.53, "percent_on_the_guest": 43}}, "-2": {"nearest_atoms_Å": {"N": [2.01, 2.23, 2.26], "O": [2.02]}, "guest_off_its_site_Å": 0.54, "largest_move_of_a_host_atom_Å": 0.91, "the_cell's_moment_μB": 1, "moment_on_the_guest_μB": 0.4, "highest_filled_orbital": {"eV": 1.74, "percent_on_the_guest": 45}, "lowest_empty_orbital": {"eV": 2.5, "percent_on_the_guest": 53}}, "-3": {"nearest_atoms_Å": {"O": [2.06], "N": [2.08, 2.32, 2.41], "Si": [2.56]}, "guest_off_its_site_Å": 0.77, "largest_move_of_a_host_atom_Å": 1.18, "the_cell's_moment_μB": 0, "highest_filled_orbital": {"eV": 2.45, "percent_on_the_guest": 54}, "lowest_empty_orbital": {"eV": 5.92, "percent_on_the_guest": 23}}}}, "HSE06": {"moments_and_shares": "Hirshfeld's and Voronoi's, in our DFT code", "nearest_atoms_of_the_replaced_atom_Å": {"O": [1.62], "N": [1.72, 1.72, 1.73]}, "by_charge": {"+1": {"nearest_atoms_Å": {"O": [1.92], "N": [1.94, 2.16, 2.17]}, "guest_off_its_site_Å": 0.58, "largest_move_of_a_host_atom_Å": 0.73, "the_cell's_moment_μB": 2, "moment_on_the_guest_μB": 0.09, "highest_filled_orbital": {"eV": -0.13, "percent_on_the_guest": 6}, "lowest_empty_orbital": {"eV": 1.4, "percent_on_the_guest": 15}}, "0": {"nearest_atoms_Å": {"O": [1.93], "N": [1.94, 2.13, 2.13]}, "guest_off_its_site_Å": 0.48, "largest_move_of_a_host_atom_Å": 0.74, "the_cell's_moment_μB": 1, "moment_on_the_guest_μB": 0.12, "highest_filled_orbital": {"eV": 0.02, "percent_on_the_guest": 5}, "lowest_empty_orbital": {"eV": 1.72, "percent_on_the_guest": 17}}, "-1": {"nearest_atoms_Å": {"O": [1.93], "N": [1.93, 2.16, 2.17]}, "guest_off_its_site_Å": 0.49, "largest_move_of_a_host_atom_Å": 0.76, "the_cell's_moment_μB": 0, "highest_filled_orbital": {"eV": 0.78, "percent_on_the_guest": 18}, "lowest_empty_orbital": {"eV": 2.41, "percent_on_the_guest": 36}}, "-2": {"nearest_atoms_Å": {"O": [1.99], "N": [1.99, 2.2, 2.23]}, "guest_off_its_site_Å": 0.51, "largest_move_of_a_host_atom_Å": 0.86, "the_cell's_moment_μB": 1, "moment_on_the_guest_μB": 0.47, "highest_filled_orbital": {"eV": 1.63, "percent_on_the_guest": 32}, "lowest_empty_orbital": {"eV": 3.56, "percent_on_the_guest": 46}}, "-3": {"nearest_atoms_Å": {"O": [2.05], "N": [2.08, 2.31, 2.4]}, "guest_off_its_site_Å": 0.73, "largest_move_of_a_host_atom_Å": 1.12, "the_cell's_moment_μB": 0, "highest_filled_orbital": {"eV": 2.59, "percent_on_the_guest": 43}, "lowest_empty_orbital": {"eV": 7.07, "percent_on_the_guest": 7}}, "-5": {"nearest_atoms_Å": {"N": [2.23, 2.28, 2.53], "Si": [2.3]}, "guest_off_its_site_Å": 0.94, "largest_move_of_a_host_atom_Å": 2.12, "the_cell's_moment_μB": 0, "highest_filled_orbital": {"eV": 3.43, "percent_on_the_guest": 34}, "lowest_empty_orbital": {"eV": 7.09, "percent_on_the_guest": 3}}}}, "DD-RSH-CAM": {"moments_and_shares": "Hirshfeld's and Voronoi's, in our DFT code", "nearest_atoms_of_the_replaced_atom_Å": {"O": [1.61], "N": [1.72, 1.72, 1.73]}, "by_charge": {"+1": {"nearest_atoms_Å": {"O": [1.91], "N": [1.99, 2.25, 2.29]}, "guest_off_its_site_Å": 0.67, "largest_move_of_a_host_atom_Å": 0.79, "the_cell's_moment_μB": 0, "moment_on_the_guest_μB": 0.44, "highest_filled_orbital": {"eV": 0.03, "percent_on_the_guest": 19}, "lowest_empty_orbital": {"eV": 3.67, "percent_on_the_guest": 6}}, "0": {"nearest_atoms_Å": {"O": [1.92], "N": [1.95, 2.22, 2.23]}, "guest_off_its_site_Å": 0.58, "largest_move_of_a_host_atom_Å": 0.77, "the_cell's_moment_μB": 1, "moment_on_the_guest_μB": -0.26, "highest_filled_orbital": {"eV": 0.39, "percent_on_the_guest": 15}, "lowest_empty_orbital": {"eV": 3.87, "percent_on_the_guest": 16}}, "-1": {"nearest_atoms_Å": {"O": [1.97], "N": [2.0, 2.12, 2.14]}, "guest_off_its_site_Å": 0.41, "largest_move_of_a_host_atom_Å": 0.81, "the_cell's_moment_μB": 2, "moment_on_the_guest_μB": 0.66, "highest_filled_orbital": {"eV": 0.68, "percent_on_the_guest": 23}, "lowest_empty_orbital": {"eV": 4.12, "percent_on_the_guest": 24}}, "-2": {"nearest_atoms_Å": {"O": [1.98], "N": [2.0, 2.19, 2.23]}, "guest_off_its_site_Å": 0.5, "largest_move_of_a_host_atom_Å": 0.85, "the_cell's_moment_μB": 1, "moment_on_the_guest_μB": 0.54, "highest_filled_orbital": {"eV": 1.46, "percent_on_the_guest": 20}, "lowest_empty_orbital": {"eV": 5.53, "percent_on_the_guest": 52}}, "-3": {"nearest_atoms_Å": {"O": [2.05], "N": [2.09, 2.3, 2.37]}, "guest_off_its_site_Å": 0.67, "largest_move_of_a_host_atom_Å": 1.06, "the_cell's_moment_μB": 0, "highest_filled_orbital": {"eV": 2.71, "percent_on_the_guest": 42}, "lowest_empty_orbital": {"eV": 8.73, "percent_on_the_guest": 3}}, "-5": {"nearest_atoms_Å": {"N": [2.25, 2.29, 2.53], "Si": [2.31]}, "guest_off_its_site_Å": 0.95, "largest_move_of_a_host_atom_Å": 2.14, "the_cell's_moment_μB": 0, "highest_filled_orbital": {"eV": 3.71, "percent_on_the_guest": 32}, "lowest_empty_orbital": {"eV": 8.65, "percent_on_the_guest": 3}}}}}, "structure": {"host": {"relaxed_in": "r²SCAN", "relaxed_by": "our DFT code", "cell": {"a": 8.885, "b": 5.501, "c": 4.856}, "sites": [["Si", "8b", 0.1768, 0.1507, 0], ["O", "4a", 0, 0.2111, 0.0515], ["N", "8b", 0.2182, 0.1241, 0.6551]], "starting_structure": "a measured one from the Crystallography Open Database"}, "defect_in_r²SCAN": {"supercell_vectors_Å": [[8.885, -5.501, 0.0], [-8.885, -5.501, 0.0], [0.0, -5.501, -9.712]], "the_16_nearest_atoms_from_the_guest_by_charge_Å": {"+1": [["O", -1.56, 0.6, 1.0], ["N", 0.96, -0.36, -1.67], ["N", 1.43, 1.19, 0.97], ["N", 0.5, -1.84, 0.94], ["Si", -2.95, 0.0, 0.34], ["Si", 0.39, -1.84, -2.3], ["O", -1.18, -1.99, -1.96], ["Si", 1.76, 1.02, -2.3], ["N", 1.24, 2.46, -1.49], ["Si", 1.68, 2.68, 0.17], ["Si", 0.27, -1.77, 2.65], ["Si", 1.68, 0.97, 2.64], ["Si", 1.63, -2.88, 0.16], ["N", -3.1, -0.15, -1.37], ["N", 0.73, -0.26, 3.35], ["N", 1.28, -3.07, -1.51]], "0": [["O", -1.51, 0.59, 1.1], ["N", 1.0, -0.35, -1.65], ["N", 0.53, -1.83, 0.95], ["N", 1.52, 1.16, 0.96], ["Si", -2.88, 0.03, 0.4], ["Si", 0.46, -1.82, -2.27], ["O", -1.12, -2.01, -1.95], ["Si", 1.81, 1.01, -2.26], ["N", 1.31, 2.47, -1.47], ["Si", 1.72, 2.66, 0.19], ["Si", 0.32, -1.76, 2.65], ["Si", 1.72, 0.97, 2.64], ["N", -3.02, -0.14, -1.33], ["Si", 1.66, -2.87, 0.18], ["N", 0.78, -0.26, 3.37], ["N", 1.33, -3.07, -1.49]], "-1": [["N", 1.04, -0.36, -1.61], ["O", -1.48, 0.57, 1.15], ["N", 1.56, 1.17, 0.99], ["N", 0.5, -1.9, 0.97], ["Si", -2.84, 0.03, 0.44], ["Si", 0.5, -1.83, -2.23], ["O", -1.09, -2.02, -1.95], ["Si", 1.83, 0.99, -2.22], ["N", 1.36, 2.47, -1.46], ["Si", 1.77, 2.64, 0.23], ["Si", 0.34, -1.78, 2.64], ["N", -2.99, -0.14, -1.29], ["Si", 1.76, 0.96, 2.63], ["Si", 1.64, -2.88, 0.24], ["N", 0.83, -0.29, 3.39], ["N", -3.13, -1.54, 1.09]], "-2": [["N", 1.0, -0.37, -1.7], ["O", -1.54, 0.6, 1.16], ["N", 0.56, -1.93, 0.97], ["N", 1.7, 1.12, 0.98], ["Si", -2.81, -0.01, 0.42], ["Si", 0.53, -1.85, -2.26], ["Si", 1.84, 0.93, -2.25], ["O", -1.06, -2.13, -2.02], ["Si", 1.84, 2.57, 0.22], ["N", 1.42, 2.44, -1.48], ["Si", 0.4, -1.81, 2.61], ["N", -2.99, -0.22, -1.33], ["Si", 1.83, 0.92, 2.6], ["Si", 1.66, -2.91, 0.23], ["N", 0.89, -0.32, 3.37], ["N", -3.07, -1.6, 1.06]], "-3": [["O", -1.43, 0.28, 1.45], ["N", 0.98, -0.49, -1.77], ["N", 1.91, 0.92, 0.94], ["N", 0.79, -2.08, 0.95], ["Si", -2.52, -0.25, 0.39], ["Si", 1.96, 0.73, -2.27], ["Si", 0.66, -2.01, -2.28], ["Si", 2.03, 2.37, 0.19], ["N", 1.63, 2.27, -1.52], ["N", -2.84, -0.47, -1.38], ["Si", 0.6, -1.99, 2.56], ["O", -0.91, -2.41, -2.08], ["Si", 2.02, 0.72, 2.56], ["N", -2.85, -1.86, 1.0], ["N", 1.09, -0.51, 3.35], ["Si", 1.83, -3.08, 0.2]]}}}, "notes": {"on all the methods": ["Charges from +1 to −5 were calculated, in a supercell of 80 atoms whose images lie 10.4 Å apart. There, at one mean-value k-point, away from Γ, VASP relaxed 126 defect structures with PBEsol, and then, with r²SCAN, the best at each charge that the defect held. A relaxation stops, often at its first step in the second functional, once it is predicted to gain under 4 meV more in the first or 8 meV in the second (16 after its first step), and that gain is counted. One that runs out of steps may have up to 50 meV left. The size correction (after Kumagai and Oba) uses a static permittivity of 5.4 to 6.5 by axis. Of the structures in PBEsol, 68 began from random distortions, at charges of +1, 0, −1, −2, −3, −4 and −5. Where PBEsol left other forms near the best there, the lowest few were relaxed in r²SCAN too. Last, six in PBEsol began from the best structure of a nearby charge. That stage found no clearly lower state that is counted.", "Only the nearest neighbours are listed, so longer bonds may be left out.", "Every value leaves out spin–orbit coupling, which in r²SCAN hardly changes the host's gap.", "The host was relaxed with its symmetry kept. On a coarser k-mesh that both codes took, VASP's gap with the supercell's PAW files differs from our DFT code's in HSE06 by +0.005 eV (+0.1%), and in DD-RSH-CAM by +0.015 eV (+0.2%).", "DD-RSH-CAM's share of exact exchange comes from the electronic permittivity in r²SCAN, and wasn't made self-consistent. Fitted to the screening in the random-phase approximation on r²SCAN's bands, its inverse range is 1.41 Å⁻¹.", "The search can still miss a lower structure. In 91 settled defects of a random sample, twelve further random starting structures at each charge that they held lowered the least energy at some Fermi level by over 0.1 eV in 11, in r²SCAN's first supercell. The median of those falls was 0.4 eV (17% of the gap), and the largest 1.9 eV. Counting unstable charges too, 27 of 424 states fell by over 0.1 eV. This record's values include no such further random structures.", "To scale any error here, 0.1 eV is 1.5% of this crystal's gap in HSE06. The tests and other runs of ours that the methods' notes cite mostly used earlier builds of the programs."], "on r²SCAN": ["Aligned by the mean electrostatic potential, HSE06's valence-band top lies 0.72 eV below r²SCAN's, and its conduction-band bottom 0.27 eV above r²SCAN's, whose gap is 5.63 eV with the supercell's settings. Unless it is said below, a deep level stays put while those edges move, so its depth changes by that edge's shift.", "With r²SCAN, VASP also relaxed the states that are stable or nearly so in a larger supercell, of 160 atoms whose images lie 13.2 Å apart, and corrected them likewise. That changed their energies by −0.01 eV at +1, +0.07 eV at 0, +0.03 eV at −1, −0.11 eV at −2, −0.26 eV at −3, −0.02 eV at −4 and +0.10 eV at −5. The results include those changes, while the structures and the relaxation that follows a capture are the first cell's. Any other charge takes the change of the nearest one that was repeated. Counting from the valence-band top, the first cell alone gave (+1/0) at 0.50 eV; (0/−1) at 1.81 eV; (−1/−2) at 3.18 eV; (−2/−3) at 4.70 eV; (−3/−4) at 6.48 eV; (−4/−5) at 6.55 eV. A still larger cell might move (−1/−2), (−2/−3) and the formation energy by up to as much again, either way.", "At a charge of −3, it has 1 O at 2.06 Å and 3 N at 2.08 to 2.41 Å, where Si had 1 O at 1.62 Å and 3 N at 1.72 Å, and lies 0.8 Å off the site, and one O atom has moved 1.2 Å away from the defect's site. At a charge of −2, with one unpaired electron and 48% of the atoms' spin on one Ag, it has 3 N at 2.01 to 2.26 Å and 1 O at 2.02 Å, where Si had 1 O at 1.62 Å and 3 N at 1.72 Å, and lies 0.5 Å off the site, and one O atom has moved 0.9 Å away from the defect's site. At a charge of −1, it has 3 N at 1.95 to 2.19 Å and 1 O at 1.96 Å, where Si had 1 O at 1.62 Å and 3 N at 1.72 Å, and lies 0.5 Å off the site, and one O atom has moved 0.8 Å away from the defect's site. At a charge of 0, with one unpaired electron and 74% of the atoms' spin on two N and one Ag, it has 1 O at 1.96 Å and 3 N at 1.96 to 2.14 Å, where Si had 1 O at 1.62 Å and 3 N at 1.72 Å, and lies 0.5 Å off the site, and one O atom has moved 0.8 Å away from the defect's site. At a charge of +1, with two unpaired electrons and 69% of the atoms' spin on three N and one Ag, it has 1 O at 1.95 Å and 3 N at 1.96 to 2.13 Å, where Si had 1 O at 1.62 Å and 3 N at 1.72 Å, and lies 0.4 Å off the site, and one O atom has moved 0.7 Å away from the defect's site.", "At a charge of −5 it or the atoms near it can rearrange, but the best such structure that was found misses being stable by 0.15 eV where it comes nearest: it has 3 N at 2.25 to 2.52 Å and 1 Si at 2.28 Å, where Si had 1 O at 1.62 Å and 3 N at 1.72 Å (of which 1 O is now 2.84 Å away), and lies 1.0 Å off the site, and one O atom has moved 2.1 Å away from the defect's site.", "At a charge of −1 the defect can capture an electron from the conduction-band bottom, which frees 3.57 eV. The atoms then move, by 1.5 amu^½ Å in mass-weighted distance, and give 0.61 eV to phonons, so the emission peaks at 2.97 eV. Of that relaxation, 0.28 eV is the correction for the cell's size, mostly for the ions' polarisation beyond it. The motion and its forces are only those within the cell. By the forces that set off that motion, the phonons' mean energy is 101 meV, and so the Huang–Rhys factor is 6.0. That makes the band 0.58 eV wide at half its height in the cold, and 0.59 eV at 300 K. The two states' parabolas cross 3.6 eV up, which is the classical barrier to capture without light. Any error in HSE06's gap passes into these energies. Stiff modes rule the phonons' mean energy, so the Huang–Rhys factor is a lower bound. This isn't the light of a transition within Ag's own d or f shells, which wasn't calculated. The electron is taken from its band's edge, though by this method it first traps itself in this crystal, by perhaps 0.17 eV, which would lower the zero-phonon line by as much. In our tests of an earlier version of this method in GaN, emission peaks were 0.15 to 0.9 eV too low, or 4 to 26% of its gap.", "Where Ag has a partly filled d or f shell, its levels are less sure, since r²SCAN misplaces such a shell.", "N₂ and O₂ are taken as no richer than at 1000 K and 1 bar, and all else is at 0 K. With the Fermi level less than 0.43 eV below the conduction-band bottom its energy is below zero, so it would form until it had pushed the Fermi level back.", "The supercell's shape and volume were held, and the strain around this Ag reaches its images, so the formation energies may be too high or too low.", "The size correction reaches 6.8 eV in the first supercell, so the energy at a charge of −3, −4 and −5 is less sure. The level (+1/0) lies inside r²SCAN's own valence band, and would leave the gap if it moved with that edge to HSE06's. HSE06 often makes so wide a gap too narrow, by a few tenths of an eV or, in the widest, by over 2 eV, so levels may lie further from one edge or both than is given, and one just inside the true gap may be missed. The edges' error also passes into the formation energies of charged states, and of those with a shallow or localised carrier.", "The chemical potentials rest on energies at 0 K in r²SCAN, by our DFT code, of the elements, the host and any competing phases, each relaxed within its symmetry and searched for lower magnetic states in small cells. Those phases were picked from lists of known and predicted crystals by earlier calculations and learned potentials' estimates, so one may have been missed. Unmeasured cells that seem to be only the host with a little of the guest weren't counted."], "on HSE06": ["Our DFT code then relaxed the perfect cell and eleven of the defect's structures in HSE06, on the same lattice. The perfect cell's atoms hardly moved. The valence-band top and the gap of 6.60 eV are HSE06's by our DFT code for the crystal's own cell, whose atoms were relaxed likewise, but on a k-mesh and with its symmetry kept. That narrowed the gap by 0.02 eV.", "At each structure's end our DFT code searched for a lower electronic state, with the net spin free. The atoms were held in that search, so it can miss a state that is lower only once they have moved. For the states that count it found none more than 0.03 eV lower.", "At a charge of +1 the defect was also relaxed from the structure and spin that it has in DD-RSH-CAM, which gave no clearly lower state that it holds tightly. At a charge of −1 the defect was also relaxed from the structure and spin that it has in DD-RSH-CAM, which gave no clearly lower state that it holds tightly.", "With r²SCAN, VASP also relaxed the states that are stable or nearly so in a larger supercell, of 160 atoms whose images lie 13.2 Å apart, and corrected them likewise. That changed their energies by −0.01 eV at +1, +0.07 eV at 0, +0.03 eV at −1, −0.11 eV at −2, −0.26 eV at −3, −0.02 eV at −4 and +0.10 eV at −5. HSE06 wasn't run in that cell, and its energies at those charges are given the same changes. A still larger cell might move a level by up to as much again, either way. Any other charge takes the change of the nearest one that was repeated.", "As the Fermi level rises through the gap, the defect's charge goes from +1 to 0, then −1, then −2, then −3, then −5. (+1/0) lies 0.40 eV above the valence-band top and 6.20 eV below the conduction-band bottom. (0/−1) lies 1.46 eV above the valence-band top and 5.14 eV below the conduction-band bottom. (−1/−2) lies 2.71 eV above the valence-band top and 3.89 eV below the conduction-band bottom. (−2/−3) lies 4.41 eV above the valence-band top and 2.19 eV below the conduction-band bottom. (−3/−5) lies 6.59 eV above the valence-band top and 0.01 eV below the conduction-band bottom. It takes more than one electron at once, but there the charge −4 lies 0.06 eV higher, so near that a negative U isn't shown.", "Counting from the valence-band top, the study from r²SCAN's energies, in HSE06's gap of 6.62 eV on r²SCAN's structure, has (+1/0) at 0.58 eV; (0/−1) at 1.77 eV; (−1/−2) at 3.04 eV; (−2/−3) at 4.55 eV.", "At a charge of −3, it has 1 O at 2.05 Å and 3 N at 2.08 to 2.40 Å, where Si had 1 O at 1.62 Å and 3 N at 1.72 Å, and lies 0.7 Å off the site, and one O atom has moved 1.1 Å away from the defect's site. At a charge of −2, with one unpaired electron and 47% of the atoms' spin on one Ag, it has 1 O at 1.99 Å and 3 N at 1.99 to 2.23 Å, where Si had 1 O at 1.62 Å and 3 N at 1.72 Å, and lies 0.5 Å off the site, and one O atom has moved 0.9 Å away from the defect's site. At a charge of −1, it has 1 O at 1.93 Å and 3 N at 1.93 to 2.17 Å, where Si had 1 O at 1.62 Å and 3 N at 1.72 Å, and lies 0.5 Å off the site, and one O atom has moved 0.8 Å away from the defect's site. At a charge of −5, it has 3 N at 2.23 to 2.53 Å and 1 Si at 2.30 Å, where Si had 1 O at 1.62 Å and 3 N at 1.72 Å (of which 1 O is now 2.87 Å away), and lies 0.9 Å off the site, and one O atom has moved 2.1 Å away from the defect's site. At a charge of 0, with one unpaired electron and 60% of the atoms' spin on two N, it has 1 O at 1.93 Å and 3 N at 1.94 to 2.13 Å, where Si had 1 O at 1.62 Å and 3 N at 1.72 Å, and lies 0.5 Å off the site, and one O atom has moved 0.7 Å away from the defect's site.", "The defect's own relaxation in HSE06 gained 0.30 eV at +1, 0.03 eV at 0, 0.03 eV at −1, 0.02 eV at −2, 0.05 eV at −3, 0.03 eV at −4 and 0.02 eV at −5.", "At a charge of −1 the defect can capture an electron from the conduction-band bottom, which frees 3.89 eV. The atoms then move, by 1.5 amu^½ Å in mass-weighted distance, and give 0.67 eV to phonons, so the emission peaks at 3.22 eV. Of that relaxation, 0.28 eV is the correction for the cell's size, mostly for the ions' polarisation beyond it. The motion and its forces are only those within the cell. By the forces that set off that motion, the phonons' mean energy is 106 meV, and so the Huang–Rhys factor is 6.3. That makes the band 0.63 eV wide at half its height in the cold, and 0.64 eV at 300 K. The two states' parabolas cross 3.9 eV up, which is the classical barrier to capture without light. Any error in HSE06's gap passes into these energies. Stiff modes rule the phonons' mean energy, so the Huang–Rhys factor is a lower bound. This isn't the light of a transition within Ag's own d or f shells, which wasn't calculated. This hybrid's light, as it's calculated here, wasn't checked against measurement.", "Where Ag has a partly filled d or f shell, its levels are less sure, since its starting structures and spins come from semilocal functionals, and a hybrid too can misplace such a shell. That near the conduction-band bottom, and at so high a charge, (−3/−5) may not lie in the gap at all, given the error of the correction for the cell's size. At a charge of −5 the correction for the cell's size is 7.0 eV. It takes the charge as a point, and hasn't been tested here at so high a charge, so what rests on that state is less sure than usual.", "In the study in r²SCAN, the last electron at a charge of −5 is bound hardly more deeply, if at all, than one that traps itself in the perfect crystal, which gains perhaps 0.17 eV with its self-interaction avoided. So it may belong or pass to the host, and that charge may not be stable. HSE06 often makes so wide a gap too narrow, by a few tenths of an eV or, in the widest, by over 2 eV, so levels may lie further from one edge or both than is given, and one just inside the true gap may be missed.", "The search can miss holes that are trapped on separate anions, and the hybrid was given a further start for them only where its notes say so, on one choice of atoms. So a state with several holes may lie lower than any here, by some tenths of an eV or more, which would move or add levels on the valence band's side."], "on DD-RSH-CAM": ["Our DFT code then relaxed the perfect cell and eleven of the defect's structures in DD-RSH-CAM, on the same lattice. The perfect cell's atoms moved by up to 0.09 Å, which gained 0.27 eV, and the defect's structures were given the same moves beforehand. The valence-band top and the gap of 8.13 eV are DD-RSH-CAM's by our DFT code for the crystal's own cell, whose atoms were relaxed likewise, but on a k-mesh and with its symmetry kept. That narrowed the gap by 0.09 eV. DD-RSH-CAM's share of exact exchange falls from 100% at short range to 31% at long range, which is the inverse of the crystal's electronic permittivity, and is half way between at 0.3 Å.", "At each structure's end our DFT code searched for a lower electronic state, with the net spin free. The atoms were held in that search, so it can miss a state that is lower only once they have moved. At a charge of +1 the state that counts is that search's, with opposed moments and no net spin, and lies 0.06 eV below the state with two unpaired electrons from which the search began, which is part of its gain on relaxing.", "At a charge of +1 the defect was also relaxed from the structure and spin that it has in HSE06, which gave no clearly lower state that it holds tightly. At a charge of −1 the defect was also relaxed from the structure and spin that it has in HSE06, which gave no clearly lower state that it holds tightly.", "With r²SCAN, VASP also relaxed the states that are stable or nearly so in a larger supercell, of 160 atoms whose images lie 13.2 Å apart, and corrected them likewise. That changed their energies by −0.01 eV at +1, +0.07 eV at 0, +0.03 eV at −1, −0.11 eV at −2, −0.26 eV at −3, −0.02 eV at −4 and +0.10 eV at −5. DD-RSH-CAM wasn't run in that cell, and its energies at those charges are given the same changes. A still larger cell might move a level by up to as much again, either way. Any other charge takes the change of the nearest one that was repeated.", "As the Fermi level rises through the gap, the defect's charge goes from +1 to 0, then −1, then −2, then −3, then −5. (+1/0) lies 1.67 eV above the valence-band top and 6.46 eV below the conduction-band bottom. (0/−1) lies 2.34 eV above the valence-band top and 5.78 eV below the conduction-band bottom. (−1/−2) lies 3.48 eV above the valence-band top and 4.65 eV below the conduction-band bottom. (−2/−3) lies 5.46 eV above the valence-band top and 2.67 eV below the conduction-band bottom. (−3/−5) lies 7.67 eV above the valence-band top and 0.46 eV below the conduction-band bottom. It takes more than one electron at once (negative U), and there the charge −4 lies 0.14 eV higher.", "Counting from the valence-band top, the study from r²SCAN's energies, in HSE06's gap of 6.6 eV, has (+1/0) at 0.58 eV; (0/−1) at 1.77 eV; (−1/−2) at 3.04 eV; (−2/−3) at 4.55 eV. That puts (+1/0) 6.04 eV, (0/−1) 4.85 eV, (−1/−2) 3.57 eV and (−2/−3) 2.07 eV below HSE06's conduction-band bottom.", "At a charge of −3, it has 1 O at 2.05 Å and 3 N at 2.09 to 2.37 Å, where Si had 1 O at 1.61 Å and 3 N at 1.72 Å, and lies 0.7 Å off the site, and one O atom has moved 1.1 Å away from the defect's site. At a charge of −2, with one unpaired electron and 54% of the atoms' spin on one Ag, it has 1 O at 1.98 Å and 3 N at 2.00 to 2.23 Å, where Si had 1 O at 1.61 Å and 3 N at 1.72 Å, and lies 0.5 Å off the site, and one O atom has moved 0.9 Å away from the defect's site. At a charge of −1, with two unpaired electrons and 72% of the atoms' spin on one Ag and two N, it has 1 O at 1.97 Å and 3 N at 2.00 to 2.14 Å, where Si had 1 O at 1.61 Å and 3 N at 1.72 Å, and lies 0.4 Å off the site, and one O atom has moved 0.8 Å away from the defect's site. At a charge of −5, it has 3 N at 2.25 to 2.53 Å and 1 Si at 2.31 Å, where Si had 1 O at 1.61 Å and 3 N at 1.72 Å (of which 1 O is now 2.87 Å away), and lies 0.9 Å off the site, and one O atom has moved 2.1 Å away from the defect's site. At a charge of 0, with one unpaired electron and 74% of the atoms' spin on two N and one Ag, it has 1 O at 1.92 Å and 3 N at 1.95 to 2.23 Å, where Si had 1 O at 1.61 Å and 3 N at 1.72 Å, and lies 0.6 Å off the site, and one O atom has moved 0.8 Å away from the defect's site.", "The defect's own relaxation in DD-RSH-CAM gained 0.57 eV at +1, 0.15 eV at 0, 0.05 eV at −1, 0.07 eV at −2, 0.18 eV at −3, 0.15 eV at −4 and 0.20 eV at −5.", "At a charge of −1 the defect can capture an electron from the conduction-band bottom, which frees 4.65 eV. The atoms then move, by 1.3 amu^½ Å in mass-weighted distance, and give 0.75 eV to phonons, so the emission peaks at 3.90 eV. Of that relaxation, 0.30 eV is the correction for the cell's size, mostly for the ions' polarisation beyond it. The motion and its forces are only those within the cell. By the forces that set off that motion, the phonons' mean energy is 106 meV, and so the Huang–Rhys factor is 7.1. That makes the band 0.66 eV wide at half its height in the cold, and 0.67 eV at 300 K. The two states' parabolas cross 5.1 eV up, which is the classical barrier to capture without light. Any error in DD-RSH-CAM's gap passes into these energies. Stiff modes rule the phonons' mean energy, so the Huang–Rhys factor is a lower bound. This isn't the light of a transition within Ag's own d or f shells, which wasn't calculated. This hybrid's light, as it's calculated here, wasn't checked against measurement.", "Where Ag has a partly filled d or f shell, its levels are less sure, since its starting structures and spins come from semilocal functionals, and a hybrid too can misplace such a shell. At a charge of −5 the correction for the cell's size is 7.1 eV. It takes the charge as a point, and hasn't been tested here at so high a charge, so what rests on that state is less sure than usual.", "In the study in r²SCAN, the last electron at a charge of −5 is bound hardly more deeply, if at all, than one that traps itself in the perfect crystal, which gains perhaps 0.17 eV with its self-interaction avoided. So it may belong or pass to the host, and that charge may not be stable. In our tests on oxides of Zn, Cd or main-group metals, DD-RSH-CAM's gap was usually wider than the measured one, in nine of them by 0.7 eV on average. So this gap may be too wide, and levels may lie nearer one edge or both than is given.", "The search can miss holes that are trapped on separate anions, and the hybrid was given a further start for them only where its notes say so, on one choice of atoms. So a state with several holes may lie lower than any here, by some tenths of an eV or more, which would move or add levels on the valence band's side."]}, "run_times": ["HSE06 single point, with a search for lower states, in our DFT code (80 atoms): 199 s on 8 vCPUs (AMD EPYC).", "HSE06 relaxation, with a search for lower states, in our DFT code (80 atoms): 94 s on 8 vCPUs (AMD EPYC).", "HSE06 band edges of the host in our DFT code (10 atoms): 11 s on 16 vCPUs (AMD EPYC).", "HSE06 relaxation of the host's own cell in our DFT code (10 atoms): 100 s on 8 vCPUs (Intel Xeon).", "HSE06 band edges of the host in our DFT code (10 atoms): 27 s on 8 vCPUs (Intel Xeon).", "HSE06 relaxation, with a search for lower states, in our DFT code, 11 runs (80 atoms): 13 to 41 s each on one H200.", "DD-RSH-CAM single point, with a search for lower states, in our DFT code (80 atoms): 254 s on 8 vCPUs (AMD EPYC).", "DD-RSH-CAM relaxation, with a search for lower states, in our DFT code (80 atoms): 207 s on 8 vCPUs (AMD EPYC).", "DD-RSH-CAM band edges of the host in our DFT code (10 atoms): 16 s on 16 vCPUs (AMD EPYC).", "DD-RSH-CAM relaxation of the host's own cell in our DFT code (10 atoms): 52 s on 8 vCPUs (AMD EPYC).", "DD-RSH-CAM band edges of the host in our DFT code (10 atoms): 79 s on 8 vCPUs (Intel Xeon).", "DD-RSH-CAM relaxation, with a search for lower states, in our DFT code, 11 runs (80 atoms): 24 to 79 s each on one H200.", "HSE06 single point, with a search for lower states, in our DFT code (80 atoms): 13 s on one H200.", "DD-RSH-CAM single point, with a search for lower states, in our DFT code (80 atoms): 36 s on one H200.", "HSE06 single point of a reference in our DFT code, 2 runs (1 to 2 atoms): 11 to 16 s each on 8 vCPUs (AMD EPYC).", "r²SCAN single point, with a search for lower states, in our DFT code, 6 runs (80 atoms): 37 to 203 s each on 8 vCPUs (AMD EPYC, Intel Xeon).", "r²SCAN single point of a reference in our DFT code, 2 runs (1 to 2 atoms): 3 to 4 s each on 8 vCPUs (AMD EPYC).", "G₀W₀ of the host in our DFT code (10 atoms): 10 s on 16 vCPUs (AMD EPYC).", "G₀W₀ of a doped supercell in our DFT code, 2 runs (80 atoms): 45 to 56 s each on 16 vCPUs (AMD EPYC, Intel Xeon)."]}